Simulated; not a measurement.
{"formula": "C12H9NO4S2", "space_group": "P-1", "property": "relaxed structure and formation energy", "method": {"name": "r²SCAN+rVV10", "program": "dft", "known_error": "On molecular and organic crystals with hydrogen in our tests, none with a Hubbard U, it put 14 formation energies 0.1 eV per atom below their measured enthalpies, and made volumes 5% too small, on average. Its competing phases and elements may have used any of our builds. Put on one zero, their energies agreed within 0.13 meV per atom in nine of ten, but about one magnetic run in fifty ended in another state."}, "notes": ["The hull is built from a list of measured and predicted phases of these elements, in the same method. Most of those were relaxed by a learned potential and then loosely by DFT, which in a few left the potential's cell as it was.", "The formation energy leaves out zero-point energy, which matters with so much hydrogen, and in our tests those of compounds rich in N–H bonds lay 0.06 to 0.19 eV per atom below their measured enthalpies.", "The cohesive energy is relative to free atoms, and not to free molecules.", "An organic compound can lie far above the hull and still keep, since its bonds change only over high barriers.", "The groups are judged by their atoms' distances, and leave out bonds to metals.", "A label such as C1 counts that element's sites, in the structure's order.", "The formation energy is relative to graphite, H₂ molecules, O₂ molecules, N₂ molecules and orthorhombic S₈.", "Our list of phases has no other structure of this formula, so none was compared.", "In a crystal of molecules, the gap in r²SCAN+rVV10 was typically 35 to 45% narrower than by G₀W₀ in our tests."], "structure": {"cell": {"a": 7.899, "b": 8.155, "c": 11.198, "alpha": 104.43, "beta": 92.49, "gamma": 122.3}, "sites": [["C", "2i", -0.0038, 0.2098, 0.3587], ["C", "2i", 0.0516, 0.5308, 0.6621], ["C", "2i", 0.0752, 0.4013, 0.3437], ["C", "2i", 0.2036, 0.9099, 0.6266], ["C", "2i", 0.1711, 0.8961, 0.143], ["C", "2i", 0.2045, 0.0859, 0.2029], ["C", "2i", 0.2123, 0.8537, 0.0242], ["C", "2i", 0.253, 0.651, 0.6493], ["C", "2i", 0.275, 0.2324, 0.1404], ["C", "2i", 0.2792, -0.0022, 0.9619], ["C", "2i", 0.3279, 0.838, 0.6297], ["C", "2i", 0.3076, 0.1849, 0.0189], ["H", "2i", -0.0091, 0.3815, 0.6717], ["H", "2i", 0.1128, 0.7816, 0.19], ["H", "2i", 0.1896, 0.7071, 0.9811], ["H", "2i", 0.2595, 0.057, 0.6149], ["H", "2i", 0.3493, 0.5943, 0.6519], ["H", "2i", 0.3113, -0.0337, 0.869], ["H", "2i", 0.3574, 0.2957, 0.9689], ["H", "2i", 0.3904, 0.5529, 0.4078], ["H", "2i", 0.4835, 0.9288, 0.6171], ["O", "2i", 0.0388, 0.9186, 0.3722], ["O", "2i", 0.2305, 0.5148, 0.1133], ["O", "2i", 0.3464, 0.2763, 0.4484], ["O", "2i", 0.4318, 0.3815, 0.7746], ["N", "2i", 0.2851, 0.5276, 0.3368], ["S", "2i", 0.1543, 0.1188, 0.3585], ["S", "2i", 0.3479, 0.4907, 0.2003]], "relaxed_in": "r²SCAN+rVV10", "before_relaxation": {"source": "a measured one from the Crystallography Open Database", "space_group": "P-1", "cell": {"a": 8.05, "b": 8.123, "c": 11.287, "alpha": 101.82, "beta": 97.34, "gamma": 119.11}, "sites": [["C", "2i", 0.0148, 0.2272, 0.3547], ["C", "2i", 0.0466, 0.5179, 0.6633], ["C", "2i", 0.076, 0.414, 0.3375], ["C", "2i", 0.1782, 0.8913, 0.6361], ["C", "2i", 0.1897, 0.9323, 0.1424], ["C", "2i", 0.2184, 0.1127, 0.2043], ["C", "2i", 0.2289, 0.8982, 0.0268], ["C", "2i", 0.2357, 0.636, 0.6538], ["C", "2i", 0.2858, 0.2636, 0.1456], ["C", "2i", 0.2969, 0.042, 0.9722], ["C", "2i", 0.2989, 0.8171, 0.6382], ["C", "2i", 0.3191, 0.2199, 0.03], ["H", "2i", 0.0044, 0.3923, 0.6702], ["H", "2i", 0.143, 0.8312, 0.179], ["H", "2i", 0.208, 0.775, 0.9869], ["H", "2i", 0.2228, 0.0171, 0.6287], ["H", "2i", 0.3218, 0.5906, 0.6581], ["H", "2i", 0.3284, 0.0212, 0.8963], ["H", "2i", 0.3587, 0.3158, 0.989], ["H", "2i", 0.389, 0.571, 0.376], ["H", "2i", 0.4252, 0.8912, 0.6289], ["O", "2i", 0.0707, 0.9437, 0.3671], ["O", "2i", 0.1932, 0.5172, 0.1109], ["O", "2i", 0.359, 0.2831, 0.447], ["O", "2i", 0.4641, 0.3608, 0.7756], ["N", "2i", 0.2793, 0.5381, 0.3324], ["S", "2i", 0.1732, 0.1373, 0.3555], ["S", "2i", 0.3292, 0.5054, 0.2006]]}}, "values": {"formation_energy_eV_per_atom": -0.196, "energy_above_hull_meV_per_atom": 294, "cohesive_energy_eV_per_atom": 5.05, "band_gap_eV": 3.81, "gap_is_direct": false, "least_direct_gap_eV": 3.88, "density_g_per_cm3": 1.7, "volume_Å3_per_atom": 10.3, "magnetic_order": "none", "covalent_groups_of_non_metals_per_formula_unit": {"C12H9NO4S2": 1}, "dimensions_of_bonding": 0, "is_polar": false, "nearest_neighbours_Å": {"H–N": 1.02, "C–H": 1.08, "C–C": 1.38, "O–S": 1.43}, "neighbours": {"C1, C6 and C9": "2 C at 1.39 to 1.40 Å (119 to 122° apart) and 1 S at 1.76 to 1.79 Å", "C2, C4, C5, C7, C8, C10, C11 and C12": "1 H at 1.08 Å and 2 C at 1.38 to 1.39 Å (C–C–C 119 to 121°)", "C3": "2 C at 1.38 and 1.40 Å and 1 N at 1.43 Å", "H1, H2, H3, H4, H5, H6, H7 and H9": "1 C at 1.08 Å", "H8": "1 N at 1.02 Å, facing 1 O at 2.09 Å (N–H···O 157°)", "O1, O2, O3 and O4": "1 S at 1.43 to 1.45 Å", "N": "1 H at 1.02 Å, 1 C at 1.43 Å and 1 S at 1.63 Å (C–N–S 119°)", "S1": "2 O at 1.44 and 1.45 Å (118° apart) and 2 C at 1.76 and 1.79 Å", "S2": "2 O at 1.43 and 1.44 Å (120° apart), 1 N at 1.63 Å and 1 C at 1.78 Å"}, "lowest_mixture_of_other_formulas": [{"formula": "C", "share_of_atoms": 0.429}, {"formula": "H2O", "space_group": "R-3", "share_of_atoms": 0.268, "formation_energy_eV_per_atom": -1.067, "structure_is_from": "the Materials Project"}, {"formula": "(NH4)2SO4", "space_group": "Pna2_1", "share_of_atoms": 0.201, "formation_energy_eV_per_atom": -0.92, "structure_is_from": "the Materials Project"}, {"formula": "(NH4)2S5", "space_group": "P2_1/c", "share_of_atoms": 0.067, "formation_energy_eV_per_atom": -0.3, "structure_is_from": "the Materials Project"}, {"formula": "S", "share_of_atoms": 0.036}], "energy_above_that_mixture_meV_per_atom": 294}, "measured": ["Measured at 298 K: a = 8.050 Å, b = 8.123 Å, c = 11.287 Å, α = 101.82°, β = 97.34° and γ = 119.11° (Altamura et al., New Journal of Chemistry, 2009; COD 7051751). The relaxed volume is 5.2% smaller. In the measured cell, the relaxed fractional coordinates put the farthest atom 0.48 Å from its measured place. One S atom's nearest N in the measured crystal lies at 1.59 Å, and in the relaxed one those two lie 1.63 Å apart. Either the calculation or the measurement may be at fault, since published coordinates are often much less sure than the cell."], "notes_on_the_results": {"notes": ["DFT reaches this structure both by itself and after a learned potential has taken the relaxation's first steps. No distortion of lower symmetry was looked for, except any that an order of spins or orbitals brings, so the crystal may be unstable against one.", "Its volume ends 5% smaller than in the measured structure from which it began. The calculation leaves out thermal and zero-point expansion.", "The strongest bonds, judged by their lengths, form separate C₁₂H₉O₄NS₂ groups, and the shortest contact between those is H–O at 2.09 Å. Between atoms other than H it is O–O at 2.95 Å.", "No moments survive from a start with parallel spins.", "The band gap is indirect, from the zone-boundary point k = (0, 0.5, 0) to the zone-boundary point k = (0.5, −0.5, 0). The least direct gap lies at a point near k = (0.15, −0.46, 0.04). Here k is in the reciprocal axes of the conventional cell."]}, "run_times": {"relaxation_and_ground_state": ["The learned potential PET-MAD, first guess at the structure, which DFT may not use (56 atoms): 45 s on 4 vCPUs (AMD EPYC).", "r²SCAN+rVV10 single point, 2 runs (56 atoms, 18 k-points, spin-polarised): 19 to 20 s each on 16 vCPUs (Intel Xeon).", "r²SCAN+rVV10 relaxation, 5 runs (56 atoms): from 13 s (18 k-points, 2 steps) to 75 s (18 k-points, 17 steps) on 16 vCPUs (Intel Xeon), summing to 3.4 min.", "r²SCAN+rVV10 single point with band energies, 3 runs (56 atoms, 18 k-points): from 14 s (bands at 15 k-points) to 79 s (bands at 90 k-points) on 16 vCPUs (Intel Xeon), summing to 2.2 min.", "Together these used 1.7 vCPU-hours."]}}